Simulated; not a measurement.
{"formula": "MnAsS", "space_group": "Pmn2_1", "property": "plasma frequency and Fermi velocity", "method": {"name": "r²SCAN", "program": "The DFT code and BoltzTraP2 26.3.1", "known_error": "In our tests on 28 metals, its plasma frequencies missed the measured ones by 13% in the median and were mostly too high, most of all in the magnets Fe and FeSn, at 1.7 and 2.6 times the measured."}, "notes": ["BoltzTraP2 interpolated the bands from 168 irreducible k-points. The sums over the Fermi surface are at 300 K, without spin–orbit coupling. The plasma frequency is Drude's, unscreened. All electrons are taken to have one mean free path λ, which isn't calculated. Correlations that make electrons heavier are left out.", "These are the figures of the magnetic order that is given, and can change much with that order.", "The remaining notes are on the crystal's structure and ground state.", "r²SCAN can give a metal moments that are too large, or that the real one lacks, and can choose the wrong order.", "r²SCAN's large moments on Mn made several metals' volumes over 5% too large in our tests."], "caution": "The crystal's structure or ground state is in some doubt; see the notes after the results.", "values": {"plasma_frequency_eV": 2.5, "rms_fermi_velocity_1e5_m_per_s": 3.78, "resistivity_times_mean_free_path_1e-16_ohm_m2": 32.6, "lowest_plasma_frequency_eV": 1.97, "highest_plasma_frequency_eV": 2.85, "resistivity_times_mean_free_path_along_best_axis_1e-16_ohm_m2": 25.4, "resistivity_times_mean_free_path_along_worst_axis_1e-16_ohm_m2": 39.2}, "structure": {"cell": {"a": 3.696, "b": 4.997, "c": 6.098}, "sites": [["Mn", "2a", 0, 0.2307, 0], ["As", "2a", 0, 0.4391, 0.3862], ["S", "2a", 0, 0.0742, 0.615]], "relaxed_in": "r²SCAN", "starting_structure": "a calculated one from the Alexandria database"}, "ground_state": {"method": "r²SCAN", "program": "dft", "energy_above_hull_meV_per_atom": 219, "magnetic_order": "antiferromagnetic"}, "notes_on_the_results": {"notes": ["The plasma frequency is 2.85 eV along a, 2.59 along c and 1.97 along b, with a root mean square of 2.50. On their own k-mesh, these sums have 0.31 states per eV and atom at the Fermi level.", "The resistivity times λ is 25.4 × 10⁻¹⁶ Ω m² along a, 36.7 along c and 39.2 along b, with a harmonic mean of 32.6.", "The remaining notes are on the crystal's structure and ground state.", "The crystal's relaxation moved far from the starting structure.", "Another structure of this formula, one built by analogy with a form of CoAsS, in space group Pca2_1, lies 10 meV per atom below the crystal."]}, "run_times": {"this_property": ["r²SCAN single point with band energies, 3 runs (12 atoms, 384 k-points, spin-polarised): from 30 s (bands at 75 k-points) to 81 s (bands at 320 k-points) on 16 vCPUs (AMD EPYC), summing to 2.5 min.", "BoltzTraP2, band interpolation and Boltzmann transport, 2 runs (12 atoms, 6 bands): 4 s (75 irreducible k-points) and 4 s (168 irreducible k-points) on 4 vCPUs (AMD EPYC).", "Together these used 40 vCPU-minutes."]}}